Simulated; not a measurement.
{"formula": "CsK2Fe3(P2O7)2Cl", "space_group": "P-1", "property": "Bader charges", "method": {"name": "r²SCAN+U (U = 2.5 eV on Fe), with Bader's analysis of the density", "program": "our DFT code", "known_error": "In our tests on over 100 crystals, our DFT code's and VASP's mean charges of an element differed by 0.01 e in the median, and by about 0.3 e at most, in perchlorates, where our DFT code's match a calculation with all the electrons."}, "notes": ["Sites are numbered by element in the order of the structure's list, and are given only where an element's atoms differ by 0.05 e or more.", "A Bader charge is not an oxidation state: in a salt it's usually smaller, and in an alloy it also counts how the atoms share the space.", "Our own script averages the atoms' charges, and gives any maximum of the density on a bond between two like atoms of a non-metal or metalloid to those atoms.", "The remaining notes are on the crystal's structure and ground state.", "In our tests on oxides, the gap in r²SCAN with a U missed measured ones by 0.5 eV on average, and was about as often too wide as too narrow.", "r²SCAN+U can choose the wrong magnetic order, or give one to a crystal that really has none."], "structure": {"cell": {"a": 5.331, "b": 7.61, "c": 9.647, "alpha": 79.94, "beta": 76.11, "gamma": 89.6}, "sites": [["Cs", "1a", 0, 0, 0], ["K", "2i", 0.1472, 0.5907, 0.6699], ["Fe", "1e", 0.5, 0.5, 0], ["Fe", "2i", 0.1714, 0.1093, 0.588], ["P", "2i", 0.3671, 0.7107, 0.2988], ["P", "2i", 0.4152, 0.0936, 0.2513], ["O", "2i", 0.0844, 0.6986, 0.3836], ["O", "2i", 0.1713, 0.0866, 0.3763], ["O", "2i", 0.3397, 0.9089, 0.6925], ["O", "2i", 0.4067, 0.9054, 0.1931], ["O", "2i", 0.4192, 0.2315, 0.1203], ["O", "2i", 0.425, 0.5752, 0.2], ["O", "2i", 0.4513, 0.2916, 0.6017], ["Cl", "1c", 0, 0.5, 0]], "relaxed_in": "r²SCAN+U (U = 2.5 eV on Fe)", "starting_structure": "a measured one from the Crystallography Open Database"}, "values": {"mean_charges_e": {"Cs": 0.9, "K": 0.88, "Fe": 1.53, "P": 3.86, "O": -1.57, "Cl": -0.79}, "charges_of_unlike_sites_e": {"O1": -1.55, "O2": -1.55, "O3": -1.56, "O4": -1.62, "O5": -1.56, "O6": -1.56, "O7": -1.56}, "mean_basin_volumes_Å3": {"Cs": 35.5, "K": 19.1, "Fe": 11.0, "P": 2.9, "O": 16.0, "Cl": 31.6}}, "ground_state": {"method": "r²SCAN+U", "program": "our DFT code", "energy_above_hull_meV_per_atom": 0, "magnetic_order": "antiferromagnetic"}, "run_times": {"this_property": ["Our DFT code, r²SCAN+U single point with Bader charges (50 atoms, 64 k-points, spin-polarised): 4.1 min on 16 vCPUs (AMD EPYC)."]}}